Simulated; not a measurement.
{"step": "IrF6* → IrF5* + F*", "covered_by": "B*, 4 in the cell, or 3.7 a nm²", "face": "Ir(211)", "about": "Part of a network of reactions for the thermal atomic layer deposition of Ir on itself. The slab was cut from the crystal at rev-vdW-DF2's lattice (a = 3.859 Å), and is 8.5 Å thick, with its lowest 50% of atoms held. It has (111) terraces three atoms wide, between (100) steps. In rev-vdW-DF2's tests of this slab with Cl, CO and an adatom, a finer k-mesh than the energies' moved an energy of adsorption by up to 0.008 eV (0.4%), a wider cell (where the site was the same) by 0.009 eV (0.5%), and more held layers by 0.02 eV (1.2%), where the percentages are of those energies' mean size.", "method": "Plane-wave PAW DFT in our DFT code. rev-vdW-DF2 made the structures and vibrations, from starts that learned potentials proposed, and r²SCAN+rVV10, optB88-vdW and RPBE are single points on those structures. optB88-vdW is close kin to rev-vdW-DF2, so their agreement shows little. RPBE has no dispersion, so it binds large fragments too weakly, to the slab and to each other. A star marks what is adsorbed. Energies are electronic, with no zero-point energy unless they say so. PET-MAD ran with D3 dispersion. The slab is Ir72, with its lowest 36 atoms held, in a cell of 1.09 nm² by 27.5 Å, with a dipole correction. Its k-mesh is 2×2 shifted for structures and 3×3 shifted for energies, which are extrapolated from a Gaussian smearing of 0.2 eV. Each energy had a search for lower electronic states. rev-vdW-DF2's also tested for a magnet, and the other methods have spin only where it found one. In a bond or a structure the slab's atoms are marked (s) and the layer's (l), and z is from the slab's highest atom under the layer alone. Atoms count as bonded within 1.22 times the sum of their covalent radii plus 0.1 Å, and hollows of different stacking aren't told apart. Wavenumbers are with the slab held still, so by the reduced mass the stretch of a bond to one of its atoms is too low, by up to about half where that atom is much the lighter. The layer is held still too, so the stretch of a heavy atom's bond to one of its light atoms can be several times too low. The layer serves as the surface. Its atoms stay near their places in the lowest arrangement found in which all touch the slab, and none of the slab's moves by over about 1.8 Å. Each energy is taken against that layer alone. Whatever the equation names is added to the whole layer. Whether such a layer would form, or last at a process's temperature, isn't tested here. Each reactant and product is at its lowest found, in a cell of its own with the whole layer.", "the_layer_alone_in_rev-vdW-DF2": {"copies_by_their_bonds": {"B to 4 Ir": 4}}, "search": "The learned potential PET-MAD began 18 scans and 40 guesses with the bonds half made, and refined the lowest. DFT tried 3 of its lowest paths, and a lower one may exist. Moves between sites are taken to be faster than the step.", "known_errors": ["Against 15 barriers of small molecules on Ru, Rh, Ir and NiAl, derived from measurements (three are those of functionals that match molecular beams, one of them RPBE), the mean absolute error was 0.41 eV (46% of the mean size) in rev-vdW-DF2, 0.50 (55%) in r²SCAN+rVV10, 0.35 (39%) in optB88-vdW and 0.16 (18%) in RPBE. On average rev-vdW-DF2 put the 7 from the gas 0.56 eV (77%) too low, the 5 splittings on the surface 0.29 eV (31%) too low and the 3 recombinations 0.28 eV (22%) too high. In rev-vdW-DF2, 29 differences between them of over 0.2 eV (0.87 on average) were 58% off, and 86% had the right sign. So rev-vdW-DF2 missed our pass mark (0.2 eV and 25%, with differences under 50% off and 85% right in sign). RPBE met it. Trends between faces are barely tested. No measured case had a halogen, a precursor or a large ligand, or was on Mo or a silicide.", "In all 26 whole reactions that were checked against tabulated enthalpies (of metal halides, carbonyls and RuO₄), all four methods put the way from the gaseous precursor to the film too far uphill, by a mean 1.6 to 1.9 eV a molecule (47% to 57% of the mean size). Their spread doesn't show this error, and how it's shared among the steps is unknown.", "That check is of clean faces. Among spectators only two values were checked, water's binding among O on Ru and CO's barrier to burning among O on Rh (with 0.44 of a layer, against the measured 0.5), and the mean absolute error was 0.18 eV (20% of the mean size) in rev-vdW-DF2, 0.33 (37%) in r²SCAN+rVV10, 0.18 (21%) in optB88-vdW and 0.27 (30%) in RPBE. These are too few for a pass.", "A lower arrangement may exist. A fragment that is no step's reactant has seldom had such a start.", "Of 161 random states and tops on covered faces, a search twice as long from another seed found one lower by over 0.1 eV for 29 (18%), by 1.12 eV at most, and only a higher one for 25. It found one for 1 of the 2 that had none.", "In 14 random cases with no spin in the narrower cells, VASP's r²SCAN+rVV10 gave the saddles' heights over their two ends within 0.008 eV of this program's on average (1.0% of their mean size), and 0.04 eV at worst."], "outcome": "The top is a saddle that was converged on DFT's forces, with a negative curvature along its mode. DFT relaxations from its two sides gave the structures before and after it. Those could stop at 0.05 eV/Å, so either may be a shelf and no true minimum.", "top_above_the_reactants_eV": {"covered": {"rev-vdW-DF2": 0.11, "r²SCAN+rVV10": 0.16, "optB88-vdW": 0.08, "RPBE": 0.04, "range": "0.12 eV, of values near zero (0.08 eV without RPBE)"}}, "top_above_the_free_molecule_eV": {"covered": {"rev-vdW-DF2": -4.12, "r²SCAN+rVV10": -4.45, "optB88-vdW": -4.36, "RPBE": -3.05, "range": "1.40 eV, 35% of their mean size (0.33 eV without RPBE)", "signs": "agree"}, "clean": {"rev-vdW-DF2": -2.92, "r²SCAN+rVV10": -3.5, "optB88-vdW": -3.08, "RPBE": -1.72}}, "rise_of_the_top_from_the_clean_face_eV": {"rev-vdW-DF2": -1.2, "r²SCAN+rVV10": -0.95, "optB88-vdW": -1.28, "RPBE": -1.32, "range": "0.37 eV, 31% of their mean size (0.33 eV without RPBE)", "signs": "agree"}, "rates": {"about": "By transition-state theory, at kT/h over the highest in free energy of the top and the two sides, with no tunnelling, diffusion or count of equivalent paths. Where two fragments meet, a constant is per site, and is to be multiplied by both coverages. The adsorbate's atoms vibrate harmonically on a rigid slab, with imaginary modes and those under 50 cm⁻¹ raised to that, which understates the entropy of what is loosely bound. They leave out the layer's own vibrations and the entropy of its arrangements. The products apart have no energy here, so no rise to them is counted.", "°C": [200, 300, 400], "forward": {"rev-vdW-DF2_zero_point_change_to_the_top_eV": -0.03, "rev-vdW-DF2_prefactor_over_the_top_at_300_°C_per_s": "1.4e+13", "log10_rate_constant_per_s": {"rev-vdW-DF2": [12.2, 12.4, 12.6], "r²SCAN+rVV10": [11.7, 12.0, 12.2], "optB88-vdW": [12.6, 12.7, 12.8], "RPBE": [13.0, 13.1, 13.1], "range": [1.3, 1.1, 0.9], "range_without_RPBE": [0.9, 0.7, 0.6]}}, "from_the_gas": {"about": "Of an ideal gas that is trapped at every collision, and then either leaves or takes this step, on 15 sites a nm².", "collisions_per_site_and_s_at_10_Pa": [4600.0, 4200.0, 3900.0], "log10_chance_per_collision": {"rev-vdW-DF2": [0.0, 0.0, 0.0], "r²SCAN+rVV10": [0.0, 0.0, 0.0], "optB88-vdW": [0.0, 0.0, 0.0], "RPBE": [0.0, 0.0, 0.0], "range": [0.0, 0.0, 0.0], "range_without_RPBE": [0.0, 0.0, 0.0]}}}, "in_rev-vdW-DF2": {"apart": {"IrF6*": "Ir to 1 Ir; F to 1 Ir; F to 1 B (×2)"}, "along_the_path": {"before": {"eV_against_the_top_on_the_structures_mesh": -0.11, "parting_Ir1–F3_Å": 2.22, "bonded": "Ir to 1 Ir; F to 1 Ir; F to 1 B (×2)"}, "top": {"eV_against_the_top_on_the_structures_mesh": 0.0, "parting_Ir1–F3_Å": 2.5, "bonded": "Ir to 1 Ir; F to 1 Ir; F to 1 B (×2)"}, "after": {"eV_against_the_top_on_the_structures_mesh": -2.53, "parting_Ir1–F3_Å": 3.96, "bonded": "Ir to 1 Ir; F to 1 Ir (×2); F to 1 B (×2)"}}, "at_the_top": {"bonds_to_the_slab_Å": {"Ir1–Ir(s)": [2.68], "F2–Ir(s)": [2.14], "F3–B(l)": [1.38], "F5–B(l)": [1.38]}, "own_bonds_Å": {"Ir1–F2": 2.06, "Ir1–F4": 1.88, "Ir1–F6": 1.87, "Ir1–F7": 1.89}, "bader_charge_e": -1.93, "bader_charges_e": {"Ir1": 1.73, "F2": -0.56, "F3": -0.82, "F4": -0.48, "F5": -0.81, "F6": -0.48, "F7": -0.51}, "work_function_eV": {"the_layer_alone": 5.62, "with_it": 6.69}, "wavenumbers_cm-1": "90i 27 62 69 91 99 143 158 175 202 208 223 233 256 314 433 602 626 635 644 652", "structure_Å": "Ir1 0.00 0.00 2.69; F2 -1.22 -1.48 1.94; F3 -0.32 2.18 1.52; F4 0.87 -1.51 3.39; F5 2.17 0.14 1.52; F6 -1.63 0.53 3.44; F7 1.05 1.28 3.59; Ir(s) -0.51 -0.59 0.13; B(l) -0.64 1.70 0.27; B(l) 1.75 -0.26 0.27"}}, "notes": ["Past the top further bonds part, to give IrF4* + 2 F*, so the path doesn't end at the equation's products."], "run_times": ["a search for a fragment's layers with the learned potential PET-MAD (98 atoms): 4,020 s on 16 vCPUs (AMD EPYC).", "anneals by molecular dynamics, and relaxations with a learned potential, and not DFT (76 atoms): 84 s on one shared H100.", "relaxations with a learned potential, and not DFT (76 atoms): 1 s on one shared H100.", "rev-vdW-DF2 relaxation of a slab in our DFT code, 5 runs (76 atoms): 96 to 190 s each on 16 vCPUs (AMD EPYC, Intel Xeon).", "rev-vdW-DF2 single point on a slab in our DFT code, with a search for lower electronic states, 4 runs (76 to 83 atoms): 47 to 550 s each on 16 vCPUs (AMD EPYC, Intel Xeon).", "a search for a fragment's poses with the learned potential PET-MAD (83 atoms): 1,394 s on 16 vCPUs (Intel Xeon).", "a search for a step's saddles with the learned potential PET-MAD (83 atoms): 987 s on 16 vCPUs (Intel Xeon).", "rev-vdW-DF2 search for a saddle and its ends in our DFT code, with the learned potential PET-MAD choosing the steps (83 atoms): 4,676 s on 16 vCPUs (Intel Xeon).", "r²SCAN+rVV10 single point on a slab in our DFT code, with a search for lower electronic states, 2 runs (76 to 83 atoms): 264 to 272 s each on 16 vCPUs (AMD EPYC, Intel Xeon).", "optB88-vdW single point on a slab in our DFT code, with a search for lower electronic states, 2 runs (76 to 83 atoms): 138 to 269 s each on 16 vCPUs (Intel Xeon).", "RPBE single point on a slab in our DFT code, with a search for lower electronic states, 2 runs (76 to 83 atoms): 64 to 79 s each on 16 vCPUs (Intel Xeon).", "rev-vdW-DF2 force constants of an adsorbate by finite differences in our DFT code, 2 runs (83 atoms): 448 to 945 s each on 16 vCPUs (AMD EPYC, Intel Xeon)."]}